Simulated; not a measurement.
{"formula": "K2MnCl2F2", "space_group": "I4/mmm", "property": "magnetic ordering temperature, exchange couplings and magnons", "method": {"name": "r²SCAN+U (U = 1.7 eV on Mn) fit to collinear orders' energies, with a classical Monte Carlo", "program": "The DFT code and UppASD 6.0.2", "known_error": "On oxides and fluorides with a U it was mostly too low, and came within a quarter of the measured ordering temperature for 7 of 9 in our first test but only 1 of 11 in a second, where it gave 0.1 to 2 times the measured one, and it was far too high for a ferromagnetic iodide."}, "notes": ["The couplings are from the energies of collinear orders, with the relaxed crystal held. 14 runs were made, in cells of up to 28 atoms. The k-meshes have 16 to 36 points.", "The Curie–Weiss temperature is much rougher than an ordering temperature, and can have the wrong sign where couplings compete.", "A coupling's neighbours are the number of such pairs that an atom of its first site has, on average.", "With the same couplings, quantum spins S would have mean-field and Curie–Weiss temperatures (S + 1)/S times as large as these classical ones.", "With a U the couplings and magnons may still be too strong. Classical spins order too low, which can hide that in the temperature.", "The remaining notes are on the crystal's structure and ground state.", "In our tests on five chlorides and bromides, the gap in r²SCAN with a U was up to 1.5 eV too narrow. We have tested no fluoride, whose gap may be several eV too narrow.", "r²SCAN+U can choose the wrong magnetic order, or give one to a crystal that really has none."], "caution": "Some of these results are doubtful; see the notes after them.", "values": {"neel_temperature_K": 25, "mean_field_temperature_K": 61, "curie_weiss_temperature_K": -64, "model_keeps_the_order": true, "magnon_bandwidth_meV": 6.3, "fastest_magnon_speed_km_per_s": 2.9, "mean_spins_with_what_they_induce_μB": {"Mn": 5.0}, "chief_couplings": [{"pair": "Mn–Mn", "distance_Å": 4.32, "neighbours": 4, "spins": "opposed", "J_meV": -4.04}, {"pair": "Mn–Mn", "distance_Å": 6.11, "neighbours": 4, "spins": "parallel", "J_meV": -0.07}, {"pair": "Mn–Mn", "distance_Å": 8.3, "neighbours": 8, "spins": "half opposed", "J_meV": 0.0}, {"pair": "Mn–Mn", "distance_Å": 8.64, "neighbours": 4, "spins": "parallel", "J_meV": -0.01}]}, "structure": {"cell": {"a": 4.322, "c": 15.424}, "sites": [["K", "4e", 0, 0, 0.3717], ["Mn", "2a", 0, 0, 0], ["Cl", "4e", 0, 0, 0.163], ["F", "4c", 0, 0.5, 0]], "relaxed_in": "r²SCAN+U (U = 1.7 eV on Mn)", "starting_structure": "a calculated one from the Alexandria database"}, "ground_state": {"method": "r²SCAN+U", "program": "dft", "energy_above_hull_meV_per_atom": 0, "magnetic_order": "antiferromagnetic"}, "notes_on_the_results": {"notes": ["They are fitted to E = −Σ J e·e over pairs of unit vectors, so a positive J favours parallel spins. There are 4 couplings, out to 8.6 Å, which take in those of longer bonds. The fit misses the energies by 0.00 meV per spin, where those energies span 16 meV per spin.", "All of one atom's couplings add up to: Mn +15.9 meV. In such a sum each counts as positive where it favours this order. In the model, parallel spins lie 16 meV per spin above this order, with the structure held.", "In the model this order is stable against every small turn, so no spiral, canting or other order lies lower.", "In one direction its order has next to no stiffness, since its layers or chains are hardly coupled or since couplings cancel, and a lone layer or chain of such spins never quite orders. So the Monte Carlo's figure is only an estimate: the temperature at which the order spreads across the finite sample that was simulated, or across one of its layers. Whether and where the real crystal orders would depend on its anisotropy and on quantum fluctuations, which are left out.", "The magnons are from linear spin-wave theory without anisotropy. The long waves' speed in the slowest direction couldn't be settled."]}, "run_times": {"this_property": ["r²SCAN+U single point, 8 runs (spin-polarised): from 6 s (14 atoms, 36 k-points) to 34 s (28 atoms, 16 k-points) on 4 vCPUs, summing to 1.9 min.", "r²SCAN+U single point, 6 runs (28 atoms, spin-polarised): from 9 s (18 k-points) to 16 s (24 k-points) on 16 vCPUs (Intel Xeon), summing to 78 s.", "UppASD, classical Heisenberg Monte Carlo temperature scan with the model's ground state and spin waves (2 spins and 20 couplings per cell, supercells of some thousands of spins): 25 s on 16 vCPUs (Intel Xeon).", "Together these used 35 vCPU-minutes."]}}